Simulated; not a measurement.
{"formula": "TbYO2Te", "space_group": "P2_1/m", "property": "refractive index and optical absorption", "method": {"name": "r²SCAN by independent particles, moved to HSE06's gap, without excitons, local fields, phonons or spin–orbit coupling", "program": "our DFT code", "known_error": "We have no test with 4f electrons held in the core, and in our tests on 54 other crystals with direct gaps over 1.2 eV, it missed the refractive index measured below the gap by 3% on average."}, "notes": ["If p, d or f levels of Te form a band edge, spin–orbit coupling mixes them, which can shrink the spread between polarisations. The 4f electrons of Tb are held in the core, so every transition from or to them is missing, and the real crystal can absorb light below these onsets.", "The onsets share the error of HSE06's gap. In our tests on six semiconductors with 4f electrons in the core, HSE06's gap was narrower than the measured one, mostly an edge of absorption, by 0.35 eV on average and by up to 0.6.", "Coordinates of k are in the reciprocal axes of the conventional cell.", "The remaining notes are on the crystal's structure and ground state.", "Tb is calculated as trivalent, with its 4f electrons held in the core, so their moment and levels are left out. Its PAW file is pslibrary's, regenerated with an added f projector that was set by agreement with VASP.", "Tb's filled 4f level can really lie above the anions' bands, and narrow the gap greatly.", "The gap in r²SCAN is usually too narrow, unless a real 4f level lies inside it.", "The ground state's values with spin–orbit coupling are our DFT code's without it, plus the changes that VASP finds in r²SCAN, since our DFT code can't add it with our PAW files that hold 4f electrons in the core."], "caution": "Some of these results are doubtful; see the notes after them.", "structure": {"cell": {"a": 6.779, "b": 4.066, "c": 7.742, "beta": 106.49}, "sites": [["Tb", "2e", 0.1678, 0.25, 0.4213], ["Y", "2e", 0.1623, 0.25, 0.9113], ["O", "2e", 0.9817, 0.25, 0.6231], ["O", "2e", 0.9936, 0.25, 0.1211], ["Te", "2e", 0.5479, 0.25, 0.2598]], "relaxed_in": "r²SCAN", "starting_structure": "a calculated one from the Alexandria database"}, "values": {"refractive_index_at_long_wavelengths": 2.36, "electronic_permittivity": 5.58, "refractive_index_at_589_nm": 2.49, "refractive_index_at_589_nm_by_polarisation": {"perpendicular to the bc plane": 2.41, "along b": 2.47, "along c": 2.58}, "birefringence_at_long_wavelengths": 0.129, "birefringence_at_589_nm": 0.173, "abbe_number": 14, "onset_of_direct_absorption_at_1_per_μm_eV": 3.44, "onset_above_band_gap_eV": 0.78, "onset_of_direct_absorption_at_10_per_μm_eV": 4.0, "direct_absorption_at_589_nm_per_μm": 0, "efficiency_of_an_ideal_solar_cell_0.5_μm_thick_by_direct_absorption_percent": 1.4}, "ground_state": {"method": "r²SCAN", "program": "our DFT code", "energy_above_hull_meV_per_atom": 0, "magnetic_order_without_4f_moments": "none"}, "notes_on_the_results": {"notes": ["Every transition is moved up by 0.32 eV, which makes the least direct gap 3.21 eV, as in HSE06. The band gap in HSE06 is 2.66 eV, and without phonons nothing is absorbed between the two.", "The transition across r²SCAN's least direct gap, at the zone-boundary point k = (0.5, 0, 0), is allowed: its Kane energy 2|p|²/m is 1.09 eV, as a mean over polarisations.", "Some polarisation reaches 1 per μm at 3.23 eV, and at 3.95 eV all of them do, a spread of 0.72 eV. The first polarisation lies along b and the last perpendicular to the bc plane, 90° apart.", "Up to 10 eV, the mean ε₂, smoothed by 0.1 eV, has peaks of 8.8 at 4.4 eV, 8.6 at 5.6 eV and 7.2 at 7.0 eV.", "Sunlight (AM1.5G) offers 4.4 mA/cm² above the band gap of 2.66 eV, of which a film 500 nm thick on a mirror, with no reflection at its front, absorbs 0.6 by direct transitions. With only the radiative loss of a perfect absorber with that gap, a film's efficiency would be 1.4%. With so indirect a gap a real film also absorbs with a phonon's help, as silicon does, and could be far more efficient.", "Spin–orbit coupling, which is left out, narrows the least direct gap by an estimated 0.08 eV, and may move the onsets by as much."]}, "run_times": {"this_property": ["Our DFT code, HSE06 single point with band energies (10 atoms, 50 k-points, bands at 8 k-points): 1.9 min on 16 vCPUs (Intel Xeon).", "Our DFT code, r²SCAN single point with independent-particle optics (10 atoms, 80 k-points, 110 bands, k·p interpolation between the k-points): 79 s on 4 vCPUs (Intel Xeon).", "Our DFT code, r²SCAN single point with independent-particle optics (10 atoms, 80 k-points, 1 k-point for the optics, 39 empty bands): 32 s on 4 vCPUs (Intel Xeon).", "Together these used 38 vCPU-minutes."]}}